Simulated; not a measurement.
{"formula": "EuTa2O6", "space_group": "P4/mmm", "property": "plasma frequency and Fermi velocity", "method": {"name": "r²SCAN", "program": "The DFT code and BoltzTraP2 26.3.1", "known_error": "In our tests on 28 metals, its plasma frequencies missed the measured ones by 13% in the median and were mostly too high, most of all in the magnets Fe and FeSn, at 1.7 and 2.6 times the measured."}, "notes": ["BoltzTraP2 interpolated the bands from 220 irreducible k-points. The sums over the Fermi surface are at 300 K, without spin–orbit coupling. The plasma frequency is Drude's, unscreened. All electrons are taken to have one mean free path λ, which isn't calculated. Correlations that make electrons heavier are left out.", "r²SCAN puts europium's filled 4f states too high, so the real crystal may be a semiconductor, with no Fermi surface.", "These are the figures of the magnetic order that is given, and can change much with that order.", "The remaining notes are on the crystal's structure and ground state.", "A real form can lie above another if it is made at high pressure or temperature. DFT can also misrank two forms, as r²SCAN puts rutile above anatase, and hcp Co above bcc.", "r²SCAN can make the volume of a compound of divalent Eu 5% too small.", "r²SCAN can choose the wrong magnetic order in a metal."], "caution": "Some of these results are doubtful; see the notes after them.", "structure": {"cell": {"a": 3.932, "c": 7.954}, "sites": [["Eu", "1a", 0, 0, 0], ["Ta", "2h", 0.5, 0.5, 0.2599], ["O", "1c", 0.5, 0.5, 0], ["O", "1d", 0.5, 0.5, 0.5], ["O", "4i", 0, 0.5, 0.2299]], "relaxed_in": "r²SCAN", "starting_structure": "a calculated one from the Materials Project"}, "values": {"plasma_frequency_eV": 1.15, "rms_fermi_velocity_1e5_m_per_s": 1.54, "resistivity_times_mean_free_path_1e-16_ohm_m2": 133, "lowest_plasma_frequency_eV": 0.2, "highest_plasma_frequency_eV": 1.4, "resistivity_times_mean_free_path_along_best_axis_1e-16_ohm_m2": 103, "resistivity_times_mean_free_path_along_worst_axis_1e-16_ohm_m2": 317}, "ground_state": {"method": "r²SCAN", "program": "dft", "energy_above_hull_meV_per_atom": 22, "magnetic_order": "antiferromagnetic"}, "notes_on_the_results": {"notes": ["The plasma frequency is 1.40 eV in the ab plane and 0.20 along c, with a root mean square of 1.15.", "The resistivity times λ is 103 × 10⁻¹⁶ Ω m² in the ab plane and 317 along c, with a harmonic mean of 133.", "A plasma frequency under 0.2 eV may be mostly the k-mesh's noise.", "In this method it has few carriers, whose number rests on a slight overlap of the bands, so these figures are only rough.", "The remaining notes are on the crystal's structure and ground state.", "The crystal lies 22 meV per atom above another structure of this formula, a measured one (COD 9015926) in space group Pnma.", "r²SCAN puts europium's filled 4f states too high, which often closes a gap. In that functional the crystal's electrons nearly fill whole bands, so the real one may well be a semiconductor.", "Spin–orbit coupling takes the ground state's density of states at the Fermi level from 0.26 to 0.00 per eV per atom."]}, "run_times": {"this_property": ["r²SCAN single point with band energies, 5 runs (18 atoms, 392 k-points, spin-polarised): from 19 s (bands at 40 k-points) to 42 s (bands at 320 k-points) on 16 vCPUs, summing to 2.5 min.", "BoltzTraP2, band interpolation and Boltzmann transport, 3 runs (18 atoms, 22 bands): from 7 s (40 irreducible k-points) to 7 s (220 irreducible k-points) on 4 vCPUs, summing to 21 s.", "Together these used 41 vCPU-minutes."]}}